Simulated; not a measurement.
{"formula": "CoMnO3", "space_group": "R-3", "property": "electronic permittivity and Born charges", "method": {"name": "HSE06 perturbation theory, with the ions held, on the structure from r²SCAN+U (U = 2.3 eV on Co and 1.7 eV on Mn), in its magnetic order", "program": "dft", "known_error": "In our tests of HSE06 on 15 magnetic insulators, beside four in which it gave no value or didn't finish, the electronic permittivity was typically 6% from the measured one, and no crystal's mean error was much over 10%, except in two compounds of Eu, whose values were 20 and 51% too high."}, "notes": ["The indices and the reflectance, at normal incidence, hold well below the gap and above the vibrations, and the polarisability is by Clausius and Mossotti's relation. A single permittivity is a mean over directions, and the single index and the reflectance follow from the mean electronic permittivity. The principal indices are listed lowest first, and the birefringence is their spread.", "Tensors have x along a and y in the plane of a and b, and a Born tensor is that of the atom at its site's listed position, with a row for each direction of the field.", "The structure's stability wasn't tested in HSE06.", "The remaining notes are on the crystal's structure and ground state.", "In our tests on oxides, the gap in r²SCAN with a U missed measured ones by 0.5 eV on average, and was about as often too wide as too narrow.", "r²SCAN+U can choose the wrong magnetic order, or give one to a crystal that really has none."], "values": {"electronic_permittivity": 6.8, "refractive_index": 2.61, "principal_refractive_indices": [2.434, 2.691, 2.691], "birefringence": 0.257, "reflectance_below_the_gap": 0.199, "electronic_polarisability_Å3_per_formula_unit": 7.63, "electronic_permittivity_tensor": [[7.24, 0, 0], [0, 7.24, 0], [0, 0, 5.93]], "born_charges_e": [{"site": "Co", "mean": 2.31, "tensor": [[2.03, 0.26, 0], [-0.26, 2.03, 0], [0, 0, 2.88]]}, {"site": "Mn", "mean": 4.36, "tensor": [[5.15, -0.13, 0], [0.13, 5.15, 0], [0, 0, 2.79]]}, {"site": "O", "mean": -2.22, "tensor": [[-2.72, -0.61, 0.59], [-0.52, -2.07, -0.6], [0.57, -0.31, -1.89]]}]}, "structure": {"cell": {"a": 4.942, "c": 13.745}, "sites": [["Co", "6c", 0, 0, 0.139], ["Mn", "6c", 0, 0, 0.3421], ["O", "18f", 0.0167, 0.3729, 0.9229]], "relaxed_in": "r²SCAN+U (U = 2.3 eV on Co and 1.7 eV on Mn)", "starting_structure": "a calculated one from the Materials Project"}, "ground_state": {"method": "r²SCAN+U", "program": "dft", "energy_above_hull_meV_per_atom": 0, "magnetic_order": "ferrimagnetic"}, "run_times": {"this_property": ["HSE06 single point (10 atoms, 4×4×4 k-mesh, spin-polarised): 63 s on 16 vCPUs (AMD EPYC).", "HSE06 DFPT permittivity and Born charges with their ground state (10 atoms, 4×4×4 k-mesh, 4×4×4 k-mesh for the field's response in a reduced basis, 3×3×3 k-mesh for the exact exchange in that response, spin-polarised): 23 min on 16 vCPUs (Intel Xeon).", "Together these used 6.5 vCPU-hours."]}}